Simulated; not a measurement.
{"formula": "C8H5Cl2NO", "space_group": "P2_1/c", "property": "band gap", "method": {"name": "HSE06, without phonons or spin–orbit coupling, but for the values that name the coupling", "program": "dft", "known_error": ""}, "notes": ["Coordinates of k are in the reciprocal axes of the conventional cell."], "structure": {"cell": {"a": 11.196, "b": 5.938, "c": 14.665, "beta": 124.89}, "sites": [["C", "4e", 0.1255, 0.1856, 0.4758], ["C", "4e", 0.2068, 0.0508, 0.1127], ["C", "4e", 0.2217, 0.1423, 0.9647], ["C", "4e", 0.2307, 0.5685, 0.7029], ["C", "4e", 0.269, -0.0175, 0.0574], ["C", "4e", 0.318, 0.7606, 0.7352], ["C", "4e", 0.3555, 0.7066, 0.5901], ["C", "4e", 0.3799, 0.6702, 0.1802], ["H", "4e", 0.0624, 0.17, 0.5838], ["H", "4e", 0.1834, -0.0165, 0.2464], ["H", "4e", 0.3379, 0.6419, 0.305], ["H", "4e", 0.4021, 0.758, 0.546], ["H", "4e", 0.447, 0.5202, 0.2073], ["O", "4e", 0.065, 0.0235, 0.4155], ["N", "4e", 0.1226, 0.2551, 0.5622], ["Cl", "4e", 0.1127, 0.0163, 0.8308], ["Cl", "4e", 0.371, 0.213, 0.4773]], "relaxed_in": "r²SCAN+rVV10", "starting_structure": "a measured one from the Crystallography Open Database"}, "values": {"band_gap_eV": 3.44, "gap_type": "direct", "valence_top_at": "zone-boundary point k = (0.5, 0, 0)", "conduction_bottom_at": "zone-boundary point k = (0.5, 0, 0)", "least_direct_gap_eV": 3.44, "band_gap_with_spin_orbit_eV": 3.44}, "ground_state": {"method": "r²SCAN+rVV10", "program": "dft", "energy_above_hull_meV_per_atom": 276, "band_gap_eV": 2.65, "magnetic_order": "none"}, "notes_on_the_results": {"notes": ["Spin–orbit coupling doesn't change the gap in r²SCAN on this structure, and so is taken not to change HSE06's.", "The remaining notes are on the crystal's structure and ground state.", "Its volume ends 6% smaller than in the measured structure from which it began. The calculation leaves out thermal and zero-point expansion."]}, "run_times": {"this_property": ["HSE06 single point with band energies (68 atoms, 12 k-points, bands at 6 k-points): 31 s on 32 vCPUs (AMD EPYC).", "r²SCAN single point, 2 runs (68 atoms): 8 s (12 k-points) and 15 s (48 k-points) on 16 vCPUs (AMD EPYC).", "r²SCAN single point with band energies, 2 runs (68 atoms, 12 k-points): 20 s (bands at 28 k-points) and 38 s (bands at 63 k-points) on 16 vCPUs (AMD EPYC).", "r²SCAN+SOC single point with band energies (68 atoms, 12 k-points, with a search for the band edges over many further k-points): 39 s on 16 vCPUs (AMD EPYC).", "Together these used 49 vCPU-minutes.", "Of these, the runs added for a study of the band edges with spin–orbit coupling (methods run: r²SCAN, r²SCAN+SOC) used 32 vCPU-minutes.", "A calculation may also rest on runs that weren't added for it."]}}